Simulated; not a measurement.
{"formula": "NH4In(C2O4)2·2H2O", "space_group": "P6_222", "property": "second-order optical susceptibility", "method": {"name": "the symmetry of the structure as r²SCAN+rVV10 relaxed it, within 0.03 Å", "program": "dft", "known_error": "It is exact for that structure, but the relaxation can lose a weak distortion, and can't find one that the starting structure's symmetry forbids."}, "notes": ["It is zero at low frequency, since the point group allows only d₁₄ = −d₂₅, which Kleinman's symmetry forbids there. At higher frequencies d₁₄ needn't be zero.", "The remaining notes are on the crystal's structure and ground state.", "The gap in r²SCAN+rVV10 is typically 20 to 30% too narrow, by our tests."], "structure": {"cell": {"a": 8.958, "c": 11.408}, "sites": [["N", "3a", 0, 0, 0], ["H", "12k", 0.026, 0.1038, 0.281], ["H", "12k", 0.0997, 0.3585, 0.1787], ["In", "3c", 0.5, 0, 0], ["C", "6j", 0.2103, 0.4206, 0.5], ["C", "6j", 0.3099, 0.6198, 0.5], ["O", "6h", 0.2445, 0, 0.5], ["O", "12k", 0.0772, 0.3454, 0.5614], ["O", "12k", 0.2435, 0.5516, 0.7769]], "relaxed_in": "r²SCAN+rVV10", "starting_structure": "a calculated one from the Materials Project"}, "values": {"powder_d_pm_per_V": 0.0, "largest_d_with_pump_and_harmonic_polarised_alike_pm_per_V": 0.0}, "ground_state": {"method": "r²SCAN+rVV10", "program": "dft", "energy_above_hull_meV_per_atom": 42, "magnetic_order": "none"}}